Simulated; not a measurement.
{"formula": "CePS4", "space_group": "I4_1/acd", "property": "a calculation that gave no result", "of": {"calculation": "the analysis of the band edges"}, "method": {"name": "the analysis of the band edges, for the crystal as relaxed in r²SCAN", "program": "dft"}, "notes": ["The remaining notes are on the crystal's structure and ground state.", "r²SCAN leaves the 4f electron of trivalent Ce at the Fermi level, which can make an insulator a metal. A partly filled 4f shell has several states in r²SCAN, and a calculation can end in one that is up to 0.1 eV per atom above the lowest.", "r²SCAN can choose the wrong magnetic order, or give one to a crystal that really has none."], "caution": "The crystal's structure or ground state is in some doubt; see the notes after the results.", "structure": {"origin_choice": 2, "cell": {"a": 11.044, "c": 19.434}, "sites": [["Ce", "8a", 0, 0.25, 0.375], ["Ce", "8b", 0, 0.25, 0.125], ["P", "16e", 0.036, 0, 0.25], ["S", "32g", 0.068, 0.0022, 0.8367], ["S", "32g", 0.0945, 0.1143, 0.0021]], "relaxed_in": "r²SCAN", "starting_structure": "a calculated one from the Materials Project"}, "ground_state": {"method": "r²SCAN", "program": "dft", "energy_above_hull_meV_per_atom": 0, "magnetic_order": "antiferromagnetic"}, "notes_on_the_results": {"notes": ["The DFT code has no result, since this run didn't finish.", "The remaining notes are on the crystal's structure and ground state.", "Learned potentials relaxed some other structures of this formula and put them higher, and DFT didn't calculate them, so one may still be lower.", "Beside the open 4f shell of trivalent Ce, the gap in r²SCAN usually opens at the 4f levels, and one of this size was typically a third of HSE06's in our tests."]}, "run_times": {"this_calculation": ["r²SCAN single point with density of states, with its SCF unconverged, 3 runs (96 atoms, 100-point k-mesh for the density of states, spin-polarised): from 18 min (3×3×3 k-mesh) to 97 min (48 k-points) on 32 vCPUs (AMD EPYC), summing to 2.8 h.", "r²SCAN single point with density of states (96 atoms, 3×3×3 k-mesh, 100-point k-mesh for the density of states, spin-polarised): 2.2 h on 32 vCPUs (Intel Xeon).", "r²SCAN single point with density of states, out of memory (96 atoms, 48 k-points, 100-point k-mesh for the density of states, spin-polarised): 4 s on 32 vCPUs (AMD EPYC).", "Together these used 159 vCPU-hours."]}}